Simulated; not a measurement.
{"formula": "C12H4B2Br2Cl4", "space_group": "C2/c", "property": "Bader charges", "method": {"name": "r²SCAN+rVV10, with Bader's analysis of the density", "program": "our DFT code", "known_error": "In our tests on over 100 crystals, our DFT code's and VASP's mean charges of an element differed by 0.01 e in the median, and by about 0.3 e at most, in perchlorates, where our DFT code's match a calculation with all the electrons."}, "notes": ["Sites are numbered by element in the order of the structure's list, and are given only where an element's atoms differ by 0.05 e or more.", "A Bader charge is not an oxidation state: in a salt it's usually smaller, and in an alloy it also counts how the atoms share the space.", "Our own script averages the atoms' charges, and gives any maximum of the density on a bond between two like atoms of a non-metal or metalloid to those atoms.", "The remaining notes are on the crystal's structure and ground state.", "In a crystal of molecules, the gap in r²SCAN+rVV10 was typically 35 to 45% narrower than by G₀W₀ in our tests."], "structure": {"cell": {"a": 20.922, "b": 3.83, "c": 17.902, "beta": 103.2}, "sites": [["C", "8f", 0.0374, 0.1803, 0.0731], ["C", "8f", 0.0698, 0.1447, 0.0117], ["C", "8f", 0.0705, 0.3422, 0.1408], ["C", "8f", 0.1337, 0.271, 0.0213], ["C", "8f", 0.1345, 0.4624, 0.1497], ["C", "8f", 0.1663, 0.4256, 0.0896], ["H", "8f", 0.0467, 0.3741, 0.1882], ["H", "8f", 0.1594, 0.2477, 0.9753], ["B", "8f", 0.0332, 0.036, 0.4368], ["Br", "8f", 0.0763, 0.0769, 0.3526], ["Cl", "8f", 0.1732, 0.3484, 0.7348], ["Cl", "8f", 0.2456, 0.4297, 0.5989]], "relaxed_in": "r²SCAN+rVV10", "starting_structure": "a measured one from the Crystallography Open Database"}, "values": {"mean_charges_e": {"C": -0.2, "H": 0.1, "B": 1.98, "Br": -0.62, "Cl": -0.19}, "charges_of_unlike_sites_e": {"C1": -0.68, "C2": -0.68, "C3": 0.0, "C4": 0.0, "C5": 0.1, "C6": 0.09}, "mean_basin_volumes_Å3": {"C": 10.5, "H": 6.3, "B": 3.3, "Br": 37.4, "Cl": 28.7}}, "ground_state": {"method": "r²SCAN+rVV10", "program": "our DFT code", "energy_above_hull_meV_per_atom": 272, "magnetic_order": "none"}, "run_times": {"this_property": ["Our DFT code, r²SCAN+rVV10 single point with Bader charges (48 atoms, 60 k-points): 21 s on 16 vCPUs (AMD EPYC)."]}}